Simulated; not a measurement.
{"formula": "Fe2AlO4", "space_group": "I-4m2", "property": "electric field gradients and quadrupole couplings", "method": {"name": "r²SCAN+U (U = 2.5 eV on Fe)", "program": "dft", "known_error": "In our tests on 74 crystals, none a known magnet or with a U, 83 quadrupole couplings lay typically 10% from the measured ones, but small ones can be far off, and in four salts with nearly degenerate d orbitals Fe's Mössbauer splittings were mostly 1.6 to 3 times too large."}, "notes": ["The gradients are for atoms at rest. Vzz is the tensor's principal value of largest size. A coupling is the size of eQVzz/h, for the isotope's tabulated quadrupole moment Q (Stone, IAEA, INDC(NDS)-0833, 2021). A site's number counts its element's sites in the structure's order.", "The gradients are those of the magnetic state, whose order, uneven filling of the orbitals or slight distortion can give a site a gradient or an asymmetry that the structure's symmetry forbids. Where it makes a site's atoms differ, the largest is given. An NQR line leaves out the hyperfine field of that order, which would split it.", "The remaining notes are on the crystal's structure and ground state.", "In our tests on oxides, the gap in r²SCAN with a U missed measured ones by 0.5 eV on average, and was about as often too wide as too narrow.", "r²SCAN+U can choose the wrong magnetic order, or give one to a crystal that really has none.", "With a U, an order of the d orbitals can distort a crystal far more than it really does."], "caution": "The crystal's structure or ground state is in some doubt; see the notes after the results.", "structure": {"cell": {"a": 5.88, "c": 8.252}, "sites": [["Fe", "8i", 0.2445, 0, 0.3742], ["Al", "2a", 0, 0, 0], ["Al", "2c", 0, 0.5, 0.25], ["O", "8i", 0.2482, 0, 0.1271], ["O", "8i", 0.2542, 0, 0.6231]], "relaxed_in": "r²SCAN+U (U = 2.5 eV on Fe)", "starting_structure": "a calculated one from the Materials Project"}, "values": {"sites": {"Fe": {"Vzz_1e21_V_per_m2": 7.73, "asymmetry": 0.17}, "Al1": {"Vzz_1e21_V_per_m2": -0.22, "asymmetry": 0.0, "Vzz_axis": "along c", "isotope": "27Al", "quadrupole_coupling_size_MHz": 0.787, "highest_NQR_line_MHz": 0.236}, "Al2": {"Vzz_1e21_V_per_m2": -0.31, "asymmetry": 0.0, "Vzz_axis": "along c", "isotope": "27Al", "quadrupole_coupling_size_MHz": 1.09, "highest_NQR_line_MHz": 0.326}, "O1": {"Vzz_1e21_V_per_m2": 3.56, "asymmetry": 0.15, "isotope": "17O", "quadrupole_coupling_size_MHz": 2.21, "highest_NQR_line_MHz": 0.659}, "O2": {"Vzz_1e21_V_per_m2": 3.35, "asymmetry": 0.05, "isotope": "17O", "quadrupole_coupling_size_MHz": 2.07, "highest_NQR_line_MHz": 0.622}}}, "ground_state": {"method": "r²SCAN+U", "program": "dft", "energy_above_hull_meV_per_atom": 62, "magnetic_order": "antiferromagnetic", "kind_of_order_is_decided_in_this_method": false}, "notes_on_the_results": {"notes": ["By Löwdin's projections, Al1's p orbital along the axis of Vzz holds 0.42 electrons, and the two across it 0.42 each on average; Al2's p orbital along the axis of Vzz holds 0.42 electrons, and the two across it 0.42 each on average. These counts move charge from anions to cations, so they compare only between sites with like neighbours, and to about 0.03 electron. So small an imbalance says little about the gradient.", "The remaining notes are on the crystal's structure and ground state.", "The crystal's structure is within 0.1 Å of space group Fd-3m.", "The crystal's relaxation began in space group Fd-3m with 14 atoms in the primitive cell, and didn't keep that symmetry.", "Another structure of this formula, one from the Materials Project in space group Imma, which starts out like the crystal and relaxes to a lower minimum, lies 6 meV per atom below the crystal.", "Against the structure on which the magnetic orders were first compared, the lowest one's relaxation shifts atoms by up to 0.04 Å.", "The electrons with a U may settle in several states, and this is the lowest that a search found in this cell."]}, "run_times": {"this_property": ["r²SCAN+U single point with electric field gradients (28 atoms, 300 k-points, spin-polarised): 62 s on 16 vCPUs (AMD EPYC).", "r²SCAN+U single point (28 atoms, 300 k-points, spin-polarised): 2.6 min on 16 vCPUs (Intel Xeon).", "Together these used 58 vCPU-minutes."]}}